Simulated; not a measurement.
{"formula": "Ca3NiMnO6", "space_group": "R-3c", "property": "dielectric response", "method": {"name": "r²SCAN+U (U = 2.4 eV on Ni and 1.7 eV on Mn) finite displacements for the vibrations and the Born charges, by forces and Berry phases, and HSE06 perturbation theory for the electronic permittivity, at 0 K, in its magnetic order", "program": "dft", "known_error": "In our tests of this method on magnetic insulators in which HSE06 gave a value, most of them with a U, the electronic permittivity was typically 5% from the measured one (12 crystals, whose mean errors reached 10%), and the static one typically 7% (15, many measured at room temperature, whose mean errors reached 21%)."}, "notes": ["Perturbation theory here doesn't take r²SCAN with spin, so the electronic permittivity is HSE06's, on the same structure.", "The indices and the reflectance, at normal incidence, hold well below the gap and above the vibrations, and the polarisability is by Clausius and Mossotti's relation. A single permittivity is a mean over directions, and the single index and the reflectance follow from the mean electronic permittivity. The principal indices are listed lowest first, and the birefringence is their spread.", "Tensors have x along a and y in the plane of a and b, and a Born tensor is that of the atom at its site's listed position, with a row for each direction of the field.", "The listed frequencies are harmonic, at Γ and transverse, with each degenerate set given once. Stability away from Γ wasn't calculated.", "The remaining notes are on the crystal's structure and ground state.", "In our tests on oxides, the gap in r²SCAN with a U missed measured ones by 0.5 eV on average, and was about as often too wide as too narrow.", "r²SCAN+U can choose the wrong magnetic order, or give one to a crystal that really has none."], "caution": "The crystal's structure or ground state is in some doubt; see the notes after the results.", "structure": {"cell": {"a": 9.104, "c": 10.544}, "sites": [["Ca", "18e", 0.362, 0, 0.25], ["Ni", "6a", 0, 0, 0.25], ["Mn", "6b", 0, 0, 0], ["O", "36f", 0.0302, 0.1799, 0.3916]], "relaxed_in": "r²SCAN+U (U = 2.4 eV on Ni and 1.7 eV on Mn)", "starting_structure": "a calculated one from the Materials Project"}, "values": {"static_permittivity": 14.7, "electronic_permittivity": 4.27, "ionic_permittivity": 10.4, "refractive_index": 2.07, "principal_refractive_indices": [2.011, 2.011, 2.174], "birefringence": 0.163, "reflectance_below_the_gap": 0.121, "electronic_polarisability_Å3_per_formula_unit": 15.7, "static_permittivity_tensor": [[13.9, 0, 0], [0, 13.9, 0], [0, 0, 16.3]], "electronic_permittivity_tensor": [[4.04, 0, 0], [0, 4.04, 0], [0, 0, 4.73]], "born_charges_e": [{"site": "Ca", "mean": 2.58, "tensor": [[2.58, 0, 0], [0, 2.86, 0.37], [0, 0.24, 2.3]]}, {"site": "Ni", "mean": 1.96, "tensor": [[1.28, 0, 0], [0, 1.28, 0], [0, 0, 3.32]]}, {"site": "Mn", "mean": 3.79, "tensor": [[3.33, 0.03, 0], [-0.03, 3.33, 0], [0, 0, 4.7]]}, {"site": "O", "mean": -2.25, "tensor": [[-1.72, 0.51, -0.19], [0.4, -2.54, 0.47], [-0.26, 0.54, -2.49]]}], "infrared_active_frequencies_cm-1": [156, 168, 172, 194, 207, 246, 281, 282, 291, 330, 374, 422, 429, 454, 508, 527, 572], "permittivity_that_each_adds": [0.05, 0.05, 0.42, 0.01, 0.01, 2.11, 2.59, 1.94, 1.03, 0.01, 0.01, 0.11, 0.22, 0.49, 0.35, 0.59, 0.42], "other_optical_frequencies_cm-1": [133, 171, 172, 194, 217, 218, 231, 234, 252, 257, 259, 293, 296, 305, 333, 405, 410, 441, 501, 529, 543, 574, 578, 661, 670], "highest_polar_longitudinal_frequency_cm-1": 690}, "ground_state": {"method": "r²SCAN+U", "program": "dft", "energy_above_hull_meV_per_atom": 2, "magnetic_order": "ferrimagnetic", "kind_of_order_is_decided_in_this_method": false}, "notes_on_the_results": {"notes": ["Of the 10.4 that the ions add to the mean permittivity, 2.59 comes from the vibration at 281 cm⁻¹ (kinetic energy 68% Ca and 29% O), 2.11 from that at 246 cm⁻¹ (58% Ca, 27% O and 15% Mn) and 1.94 from that at 282 cm⁻¹ (53% O, 29% Ca and 17% Ni). The lowest vibration that adds 0.1 or more is at 172 cm⁻¹ (69% Ca and 15% Ni), and adds 0.42. The polar vibrations' mean frequency, weighted by what each adds and taken over inverse squares, is 282 cm⁻¹.", "The lowest optical vibration's kinetic energy is 76% Ni, 13% Ca and 11% O, and the highest one's 100% O.", "The structure's symmetry forbids piezoelectricity.", "For comparison, the crystal was relaxed again and calculated wholly in PBEsol, with a U of 3.9 eV on Mn and 6.2 eV on Ni. Its volume there is 1.1% smaller. That gives a mean electronic permittivity of 4.93 and a static one of 15.8, with the lowest vibration at 130 cm⁻¹. That relaxation, and any run in PBEsol with phonons or Berry phases, count in this record's times, but not in its values.", "The remaining notes are on the crystal's structure and ground state.", "The magnetic order is undecided, since the lowest states are too close to rank with confidence.", "The gap depends on the order: in r²SCAN+U and on the same k-points, another state, with opposed spins and no net moment, has a gap that is 0.09 eV wider."]}, "run_times": {"this_property": ["r²SCAN+U finite-difference Γ-point phonons with their ground state (22 atoms, 54 k-points, spin-polarised): 7.7 min on 16 vCPUs (AMD EPYC).", "r²SCAN+U single point with Berry-phase polarisation (22 atoms, 4×4×4 k-mesh, spin-polarised): 80 s on 4 vCPUs (AMD EPYC).", "r²SCAN+U single point with Berry-phase polarisation, 12 runs (22 atoms, 4×4×4 k-mesh, spin-polarised): 57 s to 1.9 min each on 16 vCPUs (AMD EPYC), summing to 17 min.", "HSE06 single point (22 atoms, 3×3×3 k-mesh, spin-polarised): 40 s on 16 vCPUs (AMD EPYC).", "HSE06 DFPT permittivity and Born charges with their ground state (22 atoms, 3×3×3 k-mesh, 4×4×4 k-mesh for the field's response in a reduced basis, 2×2×2 k-mesh for the exact exchange in that response, spin-polarised): 56 min on 32 vCPUs (AMD EPYC).", "PBEsol+U single point, 2 runs (22 atoms, spin-polarised): 17 s (54 k-points) and 33 s (160 k-points) on 4 vCPUs (AMD EPYC).", "PBEsol+U relaxation (22 atoms, 54 k-points, spin-polarised, 6 steps): 7 s on 16 vCPUs (AMD EPYC).", "PBEsol+U single point with band energies, 3 runs (22 atoms, 160 k-points, spin-polarised): from 13 s (bands at 24 k-points) to 17 s (bands at 35 k-points) on 16 vCPUs (AMD EPYC), summing to 46 s.", "PBEsol+U DFPT Γ-point phonons, permittivity and Born charges with their ground state (22 atoms, 54 k-points, 96-point k-mesh for the field's response in a reduced basis, spin-polarised): 15 min on 16 vCPUs (Intel Xeon).", "Together these used 41 vCPU-hours."]}}